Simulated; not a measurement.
{"formula": "CuAuSe2S2", "space_group": "P2_1/m", "property": "orbital make-up of the electronic states", "method": {"name": "r²SCAN, with Löwdin's projections of the states", "program": "our DFT code", "known_error": "In our tests on 61 crystals, our DFT code and VASP agreed within 0.05 eV on a centre and 1 point on a share nine times in ten, but another choice of orbitals often changes a share by 10 to 60% of itself, and typically moves a centre by 0.1 eV, or by 0.3 for an early metal's d and 0.7 for a metal's p."}, "notes": ["Our DFT code projects the states on free atoms' orbitals, made orthogonal by Löwdin's method, and our own script averages over energy, so counts and shares are approximate.", "A shell's centre is the mean energy of the middle 80% of its filled states, over all its element's atoms, and its marks are the means around their 10% and 90% points. Its count includes its share of the bonds, so a formally empty shell has one too.", "Energies are from the valence-band top, and states are counted down to −12 eV, or −17 for Se 4p and S 3p. A shell may have gaps between its marks, so its centre is a mean and needn't be a level. Weight in a distant band can pull a mark far out, and the centre too.", "The shares of the highest filled and the lowest empty state are means over any states that are degenerate with them. Those within 0.3 eV can differ, since a flatter band nearby can outweigh that state.", "The rest of the states lies in shells that aren't named, such as most elements' outer s, or in no orbital, as between the atoms. Most metals' empty p shells aren't projected on, so their neighbours' counts and shares take in part of that weight.", "These states are calculated without spin–orbit coupling, which would split Au 5d and Se 4p.", "The remaining notes are on the crystal's structure and ground state.", "r²SCAN puts Cu's and Ag's filled d levels too high, so such a compound's gap is typically 0.6 to 1.1 eV too narrow, and can close."], "structure": {"cell": {"a": 4.584, "b": 7.113, "c": 7.873, "beta": 95.37}, "sites": [["Cu", "2e", 0.4249, 0.25, 0.3393], ["Au", "2a", 0, 0, 0], ["Se", "2e", 0.5681, 0.25, 0.6413], ["Se", "2e", 0.649, 0.25, 0.0731], ["S", "4f", 0.1209, 0.5072, 0.3014]], "relaxed_in": "r²SCAN", "starting_structure": "a calculated one from the Open Quantum Materials Database"}, "values": {"filled_shells": {"Cu 3d": {"electrons_per_atom": 9.7, "centre_eV": -2.17, "lower_mark_eV": -3.7, "upper_mark_eV": -0.9}, "Au 5d": {"electrons_per_atom": 9.2, "centre_eV": -4.82, "lower_mark_eV": -6.5, "upper_mark_eV": -2.9}, "Se 4p": {"electrons_per_atom": 4.3, "centre_eV": -3.55, "lower_mark_eV": -7.2, "upper_mark_eV": -0.7}, "S 3p": {"electrons_per_atom": 4.4, "centre_eV": -4.0, "lower_mark_eV": -7.1, "upper_mark_eV": -1.0}}, "shares_within_0.3_eV_of_the_valence_band_top_percent": {"Se 4p": 50, "Cu 3d": 22, "S 3p": 22, "Au 5d": 2, "the rest": 5}, "shares_within_0.3_eV_of_the_conduction_band_bottom_percent": {"Se 4p": 32, "S 3p": 31, "Au 5d": 19, "Cu 3d": 8, "the rest": 10}, "shares_of_the_highest_filled_state_percent": {"Se 4p": 51, "S 3p": 23, "Cu 3d": 20, "Au 5d": 1, "the rest": 4}, "shares_of_the_lowest_empty_state_percent": {"S 3p": 30, "Se 4p": 28, "Au 5d": 20, "Cu 3d": 12, "the rest": 10}}, "ground_state": {"method": "r²SCAN", "program": "our DFT code", "energy_above_hull_meV_per_atom": 49, "magnetic_order": "none"}, "run_times": {"this_property": ["Our DFT code, r²SCAN single point with density of states (12 atoms, 112 k-points, 672-point k-mesh for the density of states): 34 s on 16 vCPUs (AMD EPYC)."]}}